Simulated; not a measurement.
{"material": "LaGa₂ on Ge(110)", "family": "metallic compounds on silicon and germanium", "design": {"semiconductor": "Ge", "face": "(110)", "contact": "LaGa2"}, "name": "LaGa₂ on Ge(110)", "semiconductor": "Ge", "semiconductor_face": "(110)", "contact": "LaGa2", "contact_structure": "relaxed from COD 8101139", "contact_space_group": "P6/mmm", "spin": "none, so any magnetic order is left out", "terminating_element": null, "segregated_element": null, "method": "Periodic cells of alternating semiconductor and contact, each with two interfaces and its own orientation of the contact, which takes the strain. The learned potential PET-MAD chose each cell's endings and arrangement. Our DFT code then relaxed all but the semiconductor's middle in r²SCAN (PAW, 480 eV). A barrier joins r²SCAN's Fermi level to the bulk's HSE06 band edges through the electrostatic potential in that middle, with spin–orbit coupling in the valence edge. It and the interface energy are means of the cell's two interfaces. The interface energy is against the bulk semiconductor and the strained contact, whose strain energy is the learned potential's, at the chemical potentials given, which are in the middle of any range that is left free, and against the pure element for any added atoms. That with no reservoir has each cell at the potentials that favour it least, of those that the two crystals allow. A relaxation has settled once its forces are under 0.12 eV/Å and the next step promises under 0.03 eV, or once they are under 0.35 eV/Å and two steps have gained under 0.03 eV.", "check_against_measurements": {"summary": "This method failed its comparison with measurements on such contacts. Against published barriers of 12 compound contacts on Si and Ge, half of them sputtered nitrides and most with one reading, it was 0.30 eV off (root mean square). The difference between two contacts was 0.36 eV off, which is worse than the 0.26 eV of predicting none, and had the right sign in only 7 of 18 pairs that differ by 0.2 eV or more. Three of the nitrides, including the worst miss, had an amorphous layer at the interface, which the calculation lacks, but it fails without them too. SiGe and interface energies are unchecked. So these values are this method's, and aren't known to be a real contact's.", "properties": {}}, "known_limit": "In the comparison with measurements, six of the seven contacts on Ge whose electron barriers were calculated under 0.35 eV measure 0.49 to 0.60 eV. So a low calculated electron barrier on Ge, or a high one for holes, is probably not a real contact's.", "notes": ["every interface is clean and at 0 K; the search lets the outer 3 to 4 Å of each crystal mix, which for a reactive metal can take up most or all of the contact, as that may be only 11 Å thick", "the search is short and can miss the lowest arrangement, and the barriers have no image lowering or band bending", "the k-mesh is shifted to leave out the zone's centre, so states at a band's very edge aren't sampled; a negative barrier means that the Fermi level lies in the band, and its size is rough", "VASP supplied the band edges' small steps from the k-mesh to the true extrema, and the spin–orbit shift"], "caution": "Some of these results are doubtful; see the notes after them.", "electron_barrier_eV": 0.45, "hole_barrier_eV": 0.2, "hse06_band_gap_eV": 0.65, "interface_energy_J_per_m2": 0.34, "interface_energy_with_no_reservoir_J_per_m2": 1.05, "values_are": "means over the cells", "cells_without_a_result": 0, "barrier_standard_error_eV": 0.08, "barrier_standard_error_is": "from the 0.14 eV by which such a contact's cells usually scatter", "chemical_potentials_against_the_elements_eV": {"Ge": 0.0, "La": -1.23, "Ga": -0.62}, "cells": [{"contact_face": "(10-11)", "contact_strains_percent": [-2.7, -6.6], "area_angstrom2": 91.1, "formula": "Ga32Ge98La23", "electron_barrier_eV": 0.46, "hole_barrier_eV": 0.19, "interface_energy_J_per_m2": 0.14, "rough_electron_barriers_at_the_semiconductors_upper_and_lower_faces_from_the_field_in_its_middle_eV": [0.37, 0.56], "depth_of_the_deepest_atom_whose_bonding_differs_from_the_bulks_angstrom": 3.9, "k_mesh": [4, 2, 1], "largest_force_eV_per_angstrom": 0.106, "relaxation_settled": true, "thickest_mixed_layer_angstrom": 3.3, "contact_atoms": 55, "contact_atoms_over_3.6_angstrom_from_the_semiconductors": 27, "structure_from_the_learned_potential": {"lattice_angstrom": [[8.027, 0.0, 0.0], [0.0, 11.351, 0.0], [-1.894, -3.933, 38.781]], "species": ["La", "La", "La", "La", "Ga", "Ga", "Ga", "Ga", "Ga", "Ga", "Ga", "Ga", "Ge", "Ge", "La", "La", "Ge", "Ge", "La", "La", "Ge", "Ge", "Ge", "Ge", "Ge", "Ge", "La", "Ge", "Ge", "Ge", "Ge", "Ge", "Ge", "Ge", "Ge", "Ge", "Ge", "Ge", "Ge", "Ge", "Ge", "Ge", "Ge", "Ge", "Ge", "Ge", "Ge", "Ge", "Ge", "Ge", "Ge", "Ge", "Ge", "Ge", "Ge", "Ge", "Ge", "Ge", "Ge", "Ge", "Ge", "Ge", "Ge", "Ge", "Ge", "Ge", "Ge", "Ge", "Ge", "Ge", "Ge", "Ge", "Ge", "Ge", "Ge", "Ge", "Ge", "Ge", "Ge", "Ge", "Ge", "Ge", "Ge", "Ge", "Ge", "Ge", "Ge", "Ge", "Ge", "Ge", "Ge", "Ge", "Ge", "Ge", "Ge", "Ge", "Ge", "Ge", "Ge", "Ge", "Ge", "Ge", "Ge", "Ge", "Ge", "Ge", "Ge", "Ge", "Ge", "Ge", "La", "La", "Ge", "Ge", "Ge", "Ge", "Ge", "La", "La", "La", "La", "Ga", "Ga", "Ga", "Ga", "Ga", "Ga", "Ga", "Ga", "La", "La", "La", "La", "Ga", "Ga", "Ga", "Ga", "Ga", "Ga", "Ga", "Ga", "La", "La", "La", "La", "Ga", "Ga", "Ga", "Ga", "Ga", "Ga", "Ga", "Ga"], "cartesian_positions_angstrom": [[5.969, 4.847, -16.682], [1.949, 4.854, -16.679], [3.957, 10.518, -16.305], [7.974, 10.525, -16.293], [7.965, 2.512, -15.915], [3.961, 2.546, -15.904], [5.979, 7.782, -15.52], [1.921, 7.769, -15.516], [5.976, 9.718, -13.837], [7.954, 4.253, -13.989], [3.97, 4.31, -13.979], [1.97, 9.717, -13.881], [6.005, 5.715, -13.794], [1.891, 5.679, -13.759], [1.975, 1.812, -13.548], [5.981, 1.754, -13.505], [8.025, 10.862, -12.981], [3.94, 10.916, -13.076], [3.941, 7.492, -12.677], [7.93, 7.62, -12.496], [0.027, 3.53, -11.44], [4.007, 3.463, -11.451], [5.21, 9.648, -11.116], [1.998, 2.174, -10.522], [7.113, 11.109, -10.526], [6.135, 2.182, -10.447], [2.123, 10.374, -10.519], [2.012, 7.105, -10.146], [5.978, 7.088, -10.081], [0.009, 5.588, -10.003], [4.001, 5.554, -10.021], [2.009, 2.838, -8.1], [4.062, 10.052, -8.164], [7.979, 9.968, -8.124], [6.038, 2.869, -8.054], [2.048, 8.487, -8.018], [5.984, 8.496, -8.008], [0.018, 4.271, -7.956], [4.01, 4.256, -7.964], [6.02, 7.095, -6.02], [6.02, 1.419, -6.02], [2.007, 7.095, -6.02], [2.007, 1.419, -6.02], [0.0, 0.0, -6.02], [0.0, 5.676, -6.02], [4.013, 0.0, -6.02], [4.013, 5.676, -6.02], [0.0, 9.932, -4.013], [0.0, 4.257, -4.013], [4.013, 9.932, -4.013], [4.013, 4.257, -4.013], [2.007, 2.838, -4.013], [2.007, 8.514, -4.013], [6.02, 2.838, -4.013], [6.02, 8.514, -4.013], [2.007, 1.419, -2.007], [2.007, 7.095, -2.007], [6.02, 1.419, -2.007], [6.02, 7.095, -2.007], [4.013, 5.676, -2.007], [4.013, 0.0, -2.007], [0.0, 5.676, -2.007], [0.0, 0.0, -2.007], [4.013, 4.257, 0.0], [4.013, 9.932, 0.0], [0.0, 4.257, 0.0], [0.0, 9.932, 0.0], [6.02, 8.514, 0.0], [6.02, 2.838, 0.0], [2.007, 8.514, 0.0], [2.007, 2.838, 0.0], [6.02, 7.095, 2.007], [6.02, 1.419, 2.007], [2.007, 7.095, 2.007], [2.007, 1.419, 2.007], [0.0, 0.0, 2.007], [0.0, 5.676, 2.007], [4.013, 0.0, 2.007], [4.013, 5.676, 2.007], [0.0, 9.932, 4.013], [0.0, 4.257, 4.013], [4.013, 9.932, 4.013], [4.013, 4.257, 4.013], [2.007, 2.838, 4.013], [2.007, 8.514, 4.013], [6.02, 2.838, 4.013], [6.02, 8.514, 4.013], [2.007, 1.419, 6.02], [2.007, 7.095, 6.02], [6.02, 1.419, 6.02], [6.02, 7.095, 6.02], [4.013, 5.676, 6.02], [4.013, 0.0, 6.02], [0.0, 5.676, 6.02], [0.0, 0.0, 6.02], [5.888, 8.461, 7.97], [4.256, 4.397, 8.014], [7.992, 9.905, 8.039], [6.143, 2.774, 8.052], [2.1, 2.842, 8.121], [0.077, 4.268, 8.108], [3.893, 9.953, 8.1], [1.92, 8.419, 8.15], [5.517, 6.251, 9.46], [0.065, 11.107, 10.252], [6.148, 1.277, 10.169], [1.942, 1.296, 10.277], [4.023, 11.201, 10.281], [7.75, 5.35, 10.355], [1.35, 7.308, 10.408], [4.042, 3.294, 10.735], [6.084, 8.935, 10.883], [3.688, 6.478, 11.153], [0.168, 7.864, 12.849], [2.014, 2.178, 12.838], [6.102, 2.136, 12.785], [4.066, 7.979, 13.087], [6.131, 5.44, 13.312], [0.087, 11.099, 13.504], [2.004, 5.419, 13.492], [4.05, 11.121, 13.493], [4.085, 2.894, 14.022], [0.022, 2.872, 14.071], [6.169, 8.527, 14.168], [2.022, 8.547, 14.239], [4.08, 4.65, 15.75], [0.019, 4.649, 15.791], [6.082, 10.322, 15.812], [2.059, 10.325, 15.862], [4.086, 7.708, 16.474], [6.071, 2.047, 16.426], [2.066, 2.044, 16.413], [0.056, 7.71, 16.532], [2.062, 5.145, 17.015], [6.054, 5.141, 17.06], [4.078, 10.823, 17.044], [0.045, 10.83, 17.057], [2.066, 6.901, 18.804], [6.071, 6.906, 18.824], [4.066, 1.248, 18.729], [0.054, 1.251, 18.734], [6.08, 10.001, 19.394], [2.07, 10.001, 19.388], [0.064, 4.349, 19.382], [4.064, 4.35, 19.39], [4.064, 7.409, 20.083], [0.06, 7.406, 20.082], [6.072, 1.853, 19.921], [2.061, 1.85, 19.93], [4.063, 9.104, 21.855], [0.062, 9.12, 21.842], [6.072, 3.599, 21.724], [2.057, 3.586, 21.763]]}, "structure_relaxed_in_r2scan": {"lattice_angstrom": [[8.027, 0.0, 0.0], [0.0, 11.351, 0.0], [-1.924, -3.927, 38.754]], "species": ["La", "La", "La", "La", "Ga", "Ga", "Ga", "Ga", "Ga", "Ga", "Ga", "Ga", "Ge", "Ge", "La", "La", "Ge", "Ge", "La", "La", "Ge", "Ge", "Ge", "Ge", "Ge", "Ge", "La", "Ge", "Ge", "Ge", "Ge", "Ge", "Ge", "Ge", "Ge", "Ge", "Ge", "Ge", "Ge", "Ge", "Ge", "Ge", "Ge", "Ge", "Ge", "Ge", "Ge", "Ge", "Ge", "Ge", "Ge", "Ge", "Ge", "Ge", "Ge", "Ge", "Ge", "Ge", "Ge", "Ge", "Ge", "Ge", "Ge", "Ge", "Ge", "Ge", "Ge", "Ge", "Ge", "Ge", "Ge", "Ge", "Ge", "Ge", "Ge", "Ge", "Ge", "Ge", "Ge", "Ge", "Ge", "Ge", "Ge", "Ge", "Ge", "Ge", "Ge", "Ge", "Ge", "Ge", "Ge", "Ge", "Ge", "Ge", "Ge", "Ge", "Ge", "Ge", "Ge", "Ge", "Ge", "Ge", "Ge", "Ge", "Ge", "Ge", "Ge", "Ge", "Ge", "Ge", "La", "La", "Ge", "Ge", "Ge", "Ge", "Ge", "La", "La", "La", "La", "Ga", "Ga", "Ga", "Ga", "Ga", "Ga", "Ga", "Ga", "La", "La", "La", "La", "Ga", "Ga", "Ga", "Ga", "Ga", "Ga", "Ga", "Ga", "La", "La", "La", "La", "Ga", "Ga", "Ga", "Ga", "Ga", "Ga", "Ga", "Ga"], "cartesian_positions_angstrom": [[5.944, 4.846, -16.669], [1.93, 4.856, -16.666], [3.941, 10.52, -16.276], [7.948, 10.519, -16.292], [7.948, 2.564, -15.953], [3.944, 2.586, -15.942], [5.952, 7.834, -15.572], [1.909, 7.832, -15.555], [5.956, 9.697, -13.816], [7.936, 4.242, -13.982], [3.949, 4.293, -13.982], [1.938, 9.722, -13.85], [5.98, 5.709, -13.805], [1.885, 5.661, -13.773], [1.942, 1.815, -13.58], [5.954, 1.772, -13.539], [7.987, 10.907, -12.984], [3.927, 10.956, -13.086], [3.911, 7.477, -12.703], [7.922, 7.583, -12.527], [0.029, 3.51, -11.444], [3.996, 3.437, -11.462], [5.228, 9.621, -11.145], [1.982, 2.168, -10.515], [7.106, 11.114, -10.526], [6.145, 2.166, -10.428], [2.176, 10.384, -10.523], [1.99, 7.097, -10.149], [5.983, 7.081, -10.084], [-0.002, 5.568, -9.998], [3.997, 5.548, -10.03], [2.001, 2.843, -8.091], [4.071, 10.072, -8.169], [7.983, 9.919, -8.078], [6.026, 2.87, -8.041], [2.055, 8.474, -8.028], [5.973, 8.486, -8.014], [0.006, 4.264, -7.945], [4.001, 4.259, -7.965], [6.02, 7.095, -6.02], [6.02, 1.419, -6.02], [2.007, 7.095, -6.02], [2.007, 1.419, -6.02], [0.0, 0.0, -6.02], [0.0, 5.676, -6.02], [4.013, 0.0, -6.02], [4.013, 5.676, -6.02], [0.0, 9.932, -4.013], [0.0, 4.257, -4.013], [4.013, 9.932, -4.013], [4.013, 4.257, -4.013], [2.007, 2.838, -4.013], [2.007, 8.514, -4.013], [6.02, 2.838, -4.013], [6.02, 8.514, -4.013], [2.007, 1.419, -2.007], [2.007, 7.095, -2.007], [6.02, 1.419, -2.007], [6.02, 7.095, -2.007], [4.013, 5.676, -2.007], [4.013, 0.0, -2.007], [0.0, 5.676, -2.007], [0.0, 0.0, -2.007], [4.013, 4.257, 0.0], [4.013, 9.932, 0.0], [0.0, 4.257, 0.0], [0.0, 9.932, 0.0], [6.02, 8.514, 0.0], [6.02, 2.838, 0.0], [2.007, 8.514, 0.0], [2.007, 2.838, 0.0], [6.02, 7.095, 2.007], [6.02, 1.419, 2.007], [2.007, 7.095, 2.007], [2.007, 1.419, 2.007], [0.0, 0.0, 2.007], [0.0, 5.676, 2.007], [4.013, 0.0, 2.007], [4.013, 5.676, 2.007], [0.0, 9.932, 4.013], [0.0, 4.257, 4.013], [4.013, 9.932, 4.013], [4.013, 4.257, 4.013], [2.007, 2.838, 4.013], [2.007, 8.514, 4.013], [6.02, 2.838, 4.013], [6.02, 8.514, 4.013], [2.007, 1.419, 6.02], [2.007, 7.095, 6.02], [6.02, 1.419, 6.02], [6.02, 7.095, 6.02], [4.013, 5.676, 6.02], [4.013, 0.0, 6.02], [0.0, 5.676, 6.02], [0.0, 0.0, 6.02], [5.914, 8.462, 7.961], [4.341, 4.386, 7.997], [8.015, 9.909, 8.056], [6.195, 2.75, 8.055], [2.133, 2.86, 8.13], [0.096, 4.276, 8.118], [3.895, 9.931, 8.087], [1.932, 8.39, 8.141], [5.475, 6.232, 9.485], [0.044, 11.106, 10.279], [6.1, 1.255, 10.2], [1.963, 1.234, 10.374], [4.007, 11.108, 10.295], [7.709, 5.313, 10.393], [1.32, 7.294, 10.398], [4.014, 3.275, 10.738], [6.074, 8.929, 10.877], [3.652, 6.434, 11.16], [0.086, 7.813, 12.917], [1.97, 2.193, 12.884], [6.045, 2.072, 12.863], [4.023, 7.917, 13.105], [6.069, 5.453, 13.302], [0.049, 11.111, 13.53], [1.968, 5.41, 13.516], [3.982, 11.117, 13.503], [4.042, 2.933, 14.02], [-0.037, 2.914, 14.095], [6.115, 8.614, 14.122], [1.974, 8.554, 14.214], [4.035, 4.562, 15.856], [-0.022, 4.525, 15.912], [6.016, 10.246, 15.909], [2.02, 10.242, 15.925], [4.038, 7.729, 16.482], [6.011, 2.049, 16.446], [2.021, 2.049, 16.425], [0.002, 7.736, 16.547], [2.015, 5.271, 16.939], [6.014, 5.231, 17.004], [4.024, 10.91, 17.009], [0.001, 10.925, 16.986], [2.02, 6.868, 18.852], [6.023, 6.848, 18.892], [4.016, 1.153, 18.837], [0.009, 1.159, 18.824], [6.029, 10.019, 19.436], [2.01, 10.02, 19.426], [0.013, 4.356, 19.398], [4.01, 4.355, 19.42], [4.014, 7.52, 19.999], [0.014, 7.502, 20.009], [6.028, 1.936, 19.875], [2.011, 1.934, 19.877], [4.019, 9.029, 21.904], [0.013, 9.05, 21.89], [6.03, 3.614, 21.72], [2.004, 3.605, 21.746]]}}, {"contact_face": "(10-10)", "contact_strains_percent": [3.9, -5.3], "area_angstrom2": 113.9, "formula": "Ga36Ge130La26", "electron_barrier_eV": 0.41, "hole_barrier_eV": 0.25, "interface_energy_J_per_m2": 0.4, "k_mesh": [4, 2, 1], "largest_force_eV_per_angstrom": 0.085, "relaxation_settled": true, "thickest_mixed_layer_angstrom": 2.6, "contact_atoms": 62, "contact_atoms_over_3.6_angstrom_from_the_semiconductors": 36, "structure_from_the_learned_potential": {"lattice_angstrom": [[-8.027, 5.676, 0.0], [-4.013, -11.351, 0.0], [-5.07, -0.846, 39.322]], "species": ["Ga", "Ga", "Ga", "Ga", "Ga", "Ga", "Ga", "Ga", "Ga", "Ga", "Ga", "Ga", "La", "La", "La", "La", "La", "La", "Ge", "Ge", "Ge", "Ge", "Ge", "Ge", "Ge", "Ge", "Ge", "Ge", "Ge", "Ge", "Ge", "Ge", "La", "Ge", "Ge", "Ge", "Ge", "Ge", "Ge", "Ge", "Ge", "Ge", "Ge", "Ge", "Ge", "Ge", "Ge", "Ge", "Ge", "Ge", "Ge", "Ge", "Ge", "Ge", "Ge", "Ge", "Ge", "Ge", "Ge", "Ge", "Ge", "Ge", "Ge", "Ge", "Ge", "Ge", "Ge", "Ge", "Ge", "Ge", "Ge", "Ge", "Ge", "Ge", "Ge", "Ge", "Ge", "Ge", "Ge", "Ge", "Ge", "Ge", "Ge", "Ge", "Ge", "Ge", "Ge", "Ge", "Ge", "Ge", "Ge", "Ge", "Ge", "Ge", "Ge", "Ge", "Ge", "Ge", "Ge", "Ge", "Ge", "Ge", "Ge", "Ge", "Ge", "Ge", "Ge", "Ge", "Ge", "Ge", "Ge", "Ge", "Ge", "Ge", "Ge", "Ge", "Ge", "Ge", "Ge", "Ge", "Ge", "Ge", "Ge", "Ge", "Ge", "Ge", "Ge", "Ge", "Ge", "Ge", "Ge", "Ge", "Ge", "La", "Ge", "Ge", "Ge", "Ge", "Ge", "Ge", "Ge", "Ge", "Ge", "Ge", "Ge", "Ge", "Ge", "Ge", "Ge", "Ge", "La", "La", "La", "La", "La", "La", "Ga", "Ga", "Ga", "Ga", "Ga", "Ga", "Ga", "Ga", "Ga", "Ga", "Ga", "Ga", "La", "La", "La", "La", "La", "La", "Ga", "Ga", "Ga", "Ga", "Ga", "Ga", "Ga", "Ga", "Ga", "Ga", "Ga", "Ga", "La", "La", "La", "La", "La", "La"], "cartesian_positions_angstrom": [[-6.129, -4.474, -15.456], [-4.123, -8.196, -15.423], [-10.035, -6.452, -15.397], [-2.156, -2.442, -15.353], [-4.185, 1.341, -15.352], [-8.139, -0.642, -15.35], [-5.979, -9.48, -14.266], [-5.924, -0.057, -14.188], [-3.969, -3.71, -14.176], [-8.053, 3.939, -14.176], [-10.036, -1.881, -14.142], [-8.076, -5.56, -14.081], [-7.031, -2.792, -12.98], [-5.057, -6.328, -12.954], [-11.165, -4.588, -12.94], [-9.102, 1.148, -12.883], [-5.05, 3.114, -12.71], [-2.998, -0.607, -12.688], [-6.064, -8.798, -11.932], [-6.153, 0.205, -11.724], [-7.999, 3.808, -11.695], [-4.266, -3.14, -11.704], [-10.369, -1.814, -11.586], [-8.152, -5.747, -10.724], [-8.036, -1.278, -10.671], [-5.993, -4.434, -10.254], [-2.516, -4.072, -10.189], [-10.06, -4.066, -10.178], [-0.124, -0.019, -10.039], [-3.997, -6.01, -10.011], [-2.276, 1.266, -9.935], [-4.642, 0.466, -9.674], [-7.683, 1.484, -9.344], [-7.869, -6.803, -8.209], [-6.033, -3.006, -8.122], [-7.996, -1.511, -8.117], [-4.187, -1.374, -8.054], [-2.147, -2.738, -8.043], [-6.061, -8.504, -8.022], [-10.008, -2.897, -8.019], [-7.966, 4.275, -8.005], [-5.662, 2.944, -8.008], [-3.988, -7.212, -7.941], [-6.02, -4.257, -6.02], [-6.02, 1.419, -6.02], [-2.007, -4.257, -6.02], [-2.007, 1.419, -6.02], [-10.033, -4.257, -6.02], [-4.013, 0.0, -6.02], [-8.027, -5.676, -6.02], [0.0, 0.0, -6.02], [-4.013, -5.676, -6.02], [-8.027, 0.0, -6.02], [-4.013, -1.419, -4.013], [-8.027, -7.095, -4.013], [-8.027, 4.257, -4.013], [-4.013, -7.095, -4.013], [-8.027, -1.419, -4.013], [-6.02, -8.514, -4.013], [-6.02, -2.838, -4.013], [-10.033, -2.838, -4.013], [-2.007, -2.838, -4.013], [-6.02, 2.838, -4.013], [-2.007, 1.419, -2.007], [-6.02, -4.257, -2.007], [-10.033, -4.257, -2.007], [-2.007, -4.257, -2.007], [-6.02, 1.419, -2.007], [-4.013, -5.676, -2.007], [-4.013, 0.0, -2.007], [-8.027, 0.0, -2.007], [0.0, 0.0, -2.007], [-8.027, -5.676, -2.007], [-4.013, -7.095, 0.0], [-4.013, -1.419, 0.0], [-8.027, -1.419, 0.0], [-8.027, 4.257, 0.0], [-8.027, -7.095, 0.0], [-2.007, -2.838, 0.0], [-6.02, -8.514, 0.0], [-6.02, 2.838, 0.0], [-10.033, -2.838, 0.0], [-6.02, -2.838, 0.0], [-2.007, -4.257, 2.007], [-2.007, 1.419, 2.007], [-6.02, 1.419, 2.007], [-10.033, -4.257, 2.007], [-6.02, -4.257, 2.007], [0.0, 0.0, 2.007], [-4.013, -5.676, 2.007], [-8.027, -5.676, 2.007], [-8.027, 0.0, 2.007], [-4.013, 0.0, 2.007], [-8.027, 4.257, 4.013], [-4.013, -7.095, 4.013], [-8.027, -7.095, 4.013], [-8.027, -1.419, 4.013], [-4.013, -1.419, 4.013], [-10.033, -2.838, 4.013], [-2.007, -2.838, 4.013], [-6.02, -2.838, 4.013], [-6.02, 2.838, 4.013], [-6.02, -8.514, 4.013], [-10.033, -4.257, 6.02], [-2.007, -4.257, 6.02], [-6.02, -4.257, 6.02], [-6.02, 1.419, 6.02], [-2.007, 1.419, 6.02], [-8.027, 0.0, 6.02], [0.0, 0.0, 6.02], [-4.013, 0.0, 6.02], [-8.027, -5.676, 6.02], [-4.013, -5.676, 6.02], [-7.968, -7.208, 7.915], [-8.044, 4.219, 8.002], [-6.028, 2.816, 8.029], [-2.058, -2.812, 8.048], [-6.027, -2.812, 8.054], [-10.04, -2.838, 8.04], [-8.051, -1.383, 8.056], [-5.969, -8.589, 8.055], [-4.04, -1.368, 8.081], [-4.018, -7.063, 8.101], [-7.838, -5.709, 9.786], [-9.859, -4.417, 9.947], [-8.036, 5.59, 10.025], [-6.075, 1.419, 10.054], [-8.145, 0.036, 10.088], [-2.076, -4.165, 10.109], [-5.992, -4.131, 10.143], [-4.021, 0.046, 10.147], [-6.03, -9.862, 10.185], [-4.038, -5.661, 10.232], [-3.632, -8.693, 11.732], [-8.204, -6.754, 11.907], [-5.989, 2.964, 11.967], [-8.688, -1.499, 11.998], [-6.383, -2.531, 12.104], [-8.047, 4.29, 12.174], [-4.579, -0.738, 12.45], [-1.886, -3.406, 12.566], [-6.668, -8.476, 12.715], [-3.418, -5.855, 12.784], [-9.081, -4.543, 12.831], [-4.843, 1.739, 13.827], [-8.787, 0.322, 13.883], [-11.189, -5.346, 13.97], [-2.875, -1.59, 14.011], [-6.968, -3.827, 14.133], [-4.972, -7.269, 14.185], [-7.952, 3.102, 15.006], [-10.028, -2.497, 15.124], [-6.073, -0.767, 15.135], [-1.931, 1.208, 15.194], [-8.015, -6.409, 15.205], [-4.068, -4.379, 15.239], [-5.136, 2.281, 16.394], [-9.176, 0.467, 16.419], [-11.123, -5.29, 16.486], [-3.184, -1.46, 16.495], [-7.216, -3.291, 16.541], [-5.126, -7.112, 16.603], [-6.988, 1.036, 17.624], [-0.963, -0.861, 17.642], [-8.997, -4.631, 17.674], [-6.997, -8.42, 17.676], [-2.958, -6.502, 17.696], [-5.045, -2.692, 17.729], [-4.064, -9.185, 18.928], [-6.069, 4.04, 18.898], [-4.079, 0.284, 18.92], [-2.062, -3.506, 18.905], [-8.119, -1.585, 18.95], [-6.106, -5.381, 18.981], [-3.154, -6.205, 20.198], [-9.158, -4.346, 20.171], [-7.146, -8.139, 20.181], [-1.119, -0.594, 20.15], [-7.163, 1.342, 20.158], [-5.158, -2.458, 20.203], [-5.021, -7.438, 21.447], [-11.056, -5.507, 21.383], [-5.042, 2.078, 21.409], [-3.052, -1.697, 21.41], [-9.075, 0.196, 21.45], [-7.062, -3.606, 21.458], [-2.09, 1.204, 22.667], [-8.096, 3.118, 22.671], [-6.084, -0.663, 22.652], [-4.115, -4.459, 22.714], [-10.094, -2.566, 22.67], [-8.078, -6.346, 22.697]]}, "structure_relaxed_in_r2scan": {"lattice_angstrom": [[-8.027, 5.676, 0.0], [-4.013, -11.351, 0.0], [-4.991, -0.881, 39.209]], "species": ["Ga", "Ga", "Ga", "Ga", "Ga", "Ga", "Ga", "Ga", "Ga", "Ga", "Ga", "Ga", "La", "La", "La", "La", "La", "La", "Ge", "Ge", "Ge", "Ge", "Ge", "Ge", "Ge", "Ge", "Ge", "Ge", "Ge", "Ge", "Ge", "Ge", "La", "Ge", "Ge", "Ge", "Ge", "Ge", "Ge", "Ge", "Ge", "Ge", "Ge", "Ge", "Ge", "Ge", "Ge", "Ge", "Ge", "Ge", "Ge", "Ge", "Ge", "Ge", "Ge", "Ge", "Ge", "Ge", "Ge", "Ge", "Ge", "Ge", "Ge", "Ge", "Ge", "Ge", "Ge", "Ge", "Ge", "Ge", "Ge", "Ge", "Ge", "Ge", "Ge", "Ge", "Ge", "Ge", "Ge", "Ge", "Ge", "Ge", "Ge", "Ge", "Ge", "Ge", "Ge", "Ge", "Ge", "Ge", "Ge", "Ge", "Ge", "Ge", "Ge", "Ge", "Ge", "Ge", "Ge", "Ge", "Ge", "Ge", "Ge", "Ge", "Ge", "Ge", "Ge", "Ge", "Ge", "Ge", "Ge", "Ge", "Ge", "Ge", "Ge", "Ge", "Ge", "Ge", "Ge", "Ge", "Ge", "Ge", "Ge", "Ge", "Ge", "Ge", "Ge", "Ge", "Ge", "Ge", "Ge", "Ge", "Ge", "La", "Ge", "Ge", "Ge", "Ge", "Ge", "Ge", "Ge", "Ge", "Ge", "Ge", "Ge", "Ge", "Ge", "Ge", "Ge", "Ge", "La", "La", "La", "La", "La", "La", "Ga", "Ga", "Ga", "Ga", "Ga", "Ga", "Ga", "Ga", "Ga", "Ga", "Ga", "Ga", "La", "La", "La", "La", "La", "La", "Ga", "Ga", "Ga", "Ga", "Ga", "Ga", "Ga", "Ga", "Ga", "Ga", "Ga", "Ga", "La", "La", "La", "La", "La", "La"], "cartesian_positions_angstrom": [[-6.099, -4.59, -15.408], [-4.099, -8.323, -15.38], [-10.024, -6.546, -15.377], [-2.076, -2.649, -15.328], [-4.121, 1.156, -15.336], [-8.094, -0.816, -15.354], [-6.051, -9.418, -14.228], [-6.039, 0.068, -14.165], [-4.049, -3.59, -14.133], [-8.094, 3.996, -14.156], [-10.138, -1.734, -14.102], [-8.144, -5.508, -14.079], [-7.093, -2.803, -12.972], [-5.086, -6.297, -12.898], [-11.137, -4.597, -12.93], [-9.072, 1.111, -12.856], [-5.028, 3.078, -12.677], [-2.95, -0.637, -12.617], [-5.982, -8.817, -11.89], [-6.141, 0.173, -11.697], [-7.956, 3.79, -11.69], [-4.354, -3.119, -11.659], [-10.324, -1.811, -11.548], [-8.171, -5.838, -10.652], [-8.013, -1.336, -10.615], [-6.059, -4.409, -10.212], [-2.493, -3.974, -10.223], [-10.072, -4.089, -10.154], [-0.187, -0.035, -10.065], [-3.948, -5.933, -10.01], [-2.358, 1.26, -9.903], [-4.704, 0.454, -9.609], [-7.696, 1.456, -9.274], [-7.884, -6.814, -8.186], [-6.016, -3.011, -8.096], [-7.994, -1.564, -8.082], [-4.167, -1.396, -8.054], [-2.122, -2.728, -8.023], [-6.063, -8.499, -8.012], [-10.031, -2.908, -8.01], [-7.974, 4.304, -8.007], [-5.718, 2.986, -8.026], [-3.988, -7.19, -7.955], [-6.02, -4.257, -6.02], [-6.02, 1.419, -6.02], [-2.007, -4.257, -6.02], [-2.007, 1.419, -6.02], [-10.033, -4.257, -6.02], [-4.013, 0.0, -6.02], [-8.027, -5.676, -6.02], [0.0, 0.0, -6.02], [-4.013, -5.676, -6.02], [-8.027, 0.0, -6.02], [-4.013, -1.419, -4.013], [-8.027, -7.095, -4.013], [-8.027, 4.257, -4.013], [-4.013, -7.095, -4.013], [-8.027, -1.419, -4.013], [-6.02, -8.514, -4.013], [-6.02, -2.838, -4.013], [-10.033, -2.838, -4.013], [-2.007, -2.838, -4.013], [-6.02, 2.838, -4.013], [-2.007, 1.419, -2.007], [-6.02, -4.257, -2.007], [-10.033, -4.257, -2.007], [-2.007, -4.257, -2.007], [-6.02, 1.419, -2.007], [-4.013, -5.676, -2.007], [-4.013, 0.0, -2.007], [-8.027, 0.0, -2.007], [0.0, 0.0, -2.007], [-8.027, -5.676, -2.007], [-4.013, -7.095, 0.0], [-4.013, -1.419, 0.0], [-8.027, -1.419, 0.0], [-8.027, 4.257, 0.0], [-8.027, -7.095, 0.0], [-2.007, -2.838, 0.0], [-6.02, -8.514, 0.0], [-6.02, 2.838, 0.0], [-10.033, -2.838, 0.0], [-6.02, -2.838, 0.0], [-2.007, -4.257, 2.007], [-2.007, 1.419, 2.007], [-6.02, 1.419, 2.007], [-10.033, -4.257, 2.007], [-6.02, -4.257, 2.007], [0.0, 0.0, 2.007], [-4.013, -5.676, 2.007], [-8.027, -5.676, 2.007], [-8.027, 0.0, 2.007], [-4.013, 0.0, 2.007], [-8.027, 4.257, 4.013], [-4.013, -7.095, 4.013], [-8.027, -7.095, 4.013], [-8.027, -1.419, 4.013], [-4.013, -1.419, 4.013], [-10.033, -2.838, 4.013], [-2.007, -2.838, 4.013], [-6.02, -2.838, 4.013], [-6.02, 2.838, 4.013], [-6.02, -8.514, 4.013], [-10.033, -4.257, 6.02], [-2.007, -4.257, 6.02], [-6.02, -4.257, 6.02], [-6.02, 1.419, 6.02], [-2.007, 1.419, 6.02], [-8.027, 0.0, 6.02], [0.0, 0.0, 6.02], [-4.013, 0.0, 6.02], [-8.027, -5.676, 6.02], [-4.013, -5.676, 6.02], [-7.969, -7.2, 7.91], [-8.031, 4.219, 7.989], [-6.023, 2.814, 8.026], [-2.046, -2.801, 8.036], [-6.029, -2.805, 8.031], [-10.043, -2.841, 8.037], [-8.054, -1.388, 8.056], [-5.975, -8.584, 8.035], [-4.039, -1.376, 8.072], [-4.02, -7.07, 8.105], [-7.826, -5.701, 9.78], [-9.845, -4.409, 9.942], [-8.034, 5.6, 9.996], [-6.076, 1.401, 10.035], [-8.132, 0.017, 10.088], [-2.041, -4.168, 10.075], [-5.984, -4.123, 10.111], [-4.028, 0.04, 10.121], [-6.044, -9.874, 10.135], [-4.023, -5.622, 10.209], [-3.686, -8.741, 11.7], [-8.217, -6.8, 11.862], [-6.022, 2.957, 11.922], [-8.745, -1.532, 11.961], [-6.416, -2.529, 12.04], [-8.076, 4.277, 12.149], [-4.592, -0.752, 12.42], [-1.907, -3.379, 12.529], [-6.726, -8.54, 12.712], [-3.422, -5.897, 12.718], [-9.138, -4.597, 12.807], [-4.916, 1.723, 13.795], [-8.764, 0.328, 13.824], [-11.231, -5.373, 13.952], [-2.892, -1.548, 14.01], [-6.991, -3.886, 14.049], [-5.062, -7.224, 14.12], [-7.993, 3.057, 15.02], [-10.073, -2.53, 15.048], [-6.119, -0.844, 15.099], [-1.944, 1.189, 15.145], [-8.069, -6.47, 15.152], [-4.033, -4.391, 15.172], [-5.099, 2.114, 16.355], [-9.118, 0.284, 16.36], [-11.076, -5.494, 16.441], [-3.142, -1.603, 16.459], [-7.129, -3.525, 16.476], [-5.046, -7.293, 16.533], [-7.052, 1.116, 17.593], [-1.044, -0.747, 17.626], [-9.111, -4.484, 17.613], [-7.079, -8.323, 17.626], [-3.053, -6.351, 17.651], [-5.114, -2.599, 17.683], [-4.059, -9.24, 18.874], [-6.073, 3.991, 18.863], [-4.061, 0.227, 18.869], [-2.041, -3.548, 18.852], [-8.104, -1.647, 18.88], [-6.096, -5.446, 18.919], [-3.052, -6.388, 20.136], [-9.06, -4.536, 20.105], [-7.066, -8.303, 20.122], [-1.046, -0.737, 20.115], [-7.087, 1.188, 20.11], [-5.069, -2.63, 20.148], [-5.072, -7.339, 21.356], [-11.09, -5.41, 21.321], [-5.067, 2.145, 21.336], [-3.071, -1.655, 21.351], [-9.092, 0.245, 21.368], [-7.102, -3.522, 21.371], [-2.067, 1.158, 22.613], [-8.059, 3.081, 22.584], [-6.044, -0.715, 22.575], [-4.088, -4.514, 22.634], [-10.078, -2.612, 22.576], [-8.067, -6.387, 22.607]]}}, {"contact_face": "(10-10)", "contact_strains_percent": [1.6, -3.1], "area_angstrom2": 113.9, "formula": "Ga36Ge120La26", "electron_barrier_eV": 0.48, "hole_barrier_eV": 0.17, "interface_energy_J_per_m2": 0.46, "rough_electron_barriers_at_the_semiconductors_upper_and_lower_faces_from_the_field_in_its_middle_eV": [0.42, 0.54], "depth_of_the_deepest_atom_whose_bonding_differs_from_the_bulks_angstrom": 4.1, "k_mesh": [4, 2, 1], "largest_force_eV_per_angstrom": 0.09, "relaxation_settled": true, "thickest_mixed_layer_angstrom": 2.4, "contact_atoms": 62, "contact_atoms_over_3.6_angstrom_from_the_semiconductors": 36, "structure_from_the_learned_potential": {"lattice_angstrom": [[-8.027, 5.676, 0.0], [-4.013, -11.351, 0.0], [2.921, 1.935, 37.142]], "species": ["Ga", "Ga", "Ga", "Ga", "Ga", "Ga", "Ga", "Ga", "Ga", "Ga", "Ga", "Ga", "La", "La", "La", "La", "La", "La", "Ge", "Ge", "Ge", "Ge", "Ge", "Ge", "Ge", "Ge", "Ge", "Ge", "Ge", "Ge", "Ge", "Ge", "Ge", "La", "Ge", "Ge", "Ge", "Ge", "Ge", "Ge", "Ge", "Ge", "Ge", "Ge", "Ge", "Ge", "Ge", "Ge", "Ge", "Ge", "Ge", "Ge", "Ge", "Ge", "Ge", "Ge", "Ge", "Ge", "Ge", "Ge", "Ge", "Ge", "Ge", "Ge", "Ge", "Ge", "Ge", "Ge", "Ge", "Ge", "Ge", "Ge", "Ge", "Ge", "Ge", "Ge", "Ge", "Ge", "Ge", "Ge", "Ge", "Ge", "Ge", "Ge", "Ge", "Ge", "Ge", "Ge", "Ge", "Ge", "Ge", "Ge", "Ge", "Ge", "Ge", "Ge", "Ge", "Ge", "Ge", "Ge", "Ge", "Ge", "Ge", "Ge", "Ge", "Ge", "Ge", "Ge", "Ge", "Ge", "Ge", "Ge", "Ge", "Ge", "Ge", "Ge", "Ge", "Ge", "Ge", "Ge", "Ge", "Ge", "Ge", "Ge", "Ge", "Ge", "La", "Ge", "Ge", "Ge", "Ge", "Ge", "Ge", "Ge", "Ge", "Ge", "Ge", "Ge", "Ge", "Ge", "La", "La", "La", "La", "La", "La", "Ga", "Ga", "Ga", "Ga", "Ga", "Ga", "Ga", "Ga", "Ga", "Ga", "Ga", "Ga", "La", "La", "La", "La", "La", "La", "Ga", "Ga", "Ga", "Ga", "Ga", "Ga", "Ga", "Ga", "Ga", "Ga", "Ga", "Ga", "La", "La", "La", "La", "La", "La"], "cartesian_positions_angstrom": [[-2.879, -6.861, -15.568], [-8.844, -4.98, -15.608], [-4.865, -3.08, -15.566], [-6.879, 0.699, -15.509], [-0.885, -1.197, -15.466], [-6.867, -8.797, -15.464], [-9.726, -3.012, -14.414], [-5.529, -1.02, -14.355], [-3.635, -4.839, -14.348], [-7.622, -6.746, -14.353], [-7.598, 2.743, -14.266], [-1.552, 0.823, -14.179], [-8.838, -0.129, -13.087], [-10.614, -5.829, -13.058], [-4.702, -7.768, -12.965], [-6.757, -3.957, -13.155], [-2.717, -2.104, -12.986], [-4.803, 1.727, -12.904], [-9.577, -2.813, -11.958], [-6.174, -1.156, -11.928], [-3.772, -5.036, -11.855], [-7.791, -6.849, -11.881], [-7.715, 2.811, -11.698], [-2.075, 0.545, -11.547], [-4.903, -2.943, -10.762], [-5.392, -8.813, -10.24], [-1.712, -4.098, -10.429], [-8.135, 5.064, -10.427], [-4.254, -0.286, -10.364], [-8.542, -4.762, -10.65], [-10.946, -3.993, -10.166], [-7.938, -0.178, -10.06], [-6.156, 1.55, -10.017], [-5.899, -5.625, -9.593], [-2.051, -2.922, -8.142], [-8.114, -6.963, -8.125], [-5.996, -8.39, -7.902], [-5.976, -2.856, -8.12], [-4.02, -1.374, -8.062], [-10.067, -2.899, -8.052], [-8.111, 4.23, -8.06], [-6.033, 2.9, -7.989], [-8.026, -1.507, -8.027], [-3.859, -6.992, -8.016], [-6.02, -4.257, -6.02], [-6.02, 1.419, -6.02], [-2.007, -4.257, -6.02], [-2.007, 1.419, -6.02], [-10.033, -4.257, -6.02], [-4.013, 0.0, -6.02], [-8.027, -5.676, -6.02], [0.0, 0.0, -6.02], [-4.013, -5.676, -6.02], [-8.027, 0.0, -6.02], [-4.013, -1.419, -4.013], [-8.027, -7.095, -4.013], [-8.027, 4.257, -4.013], [-4.013, -7.095, -4.013], [-8.027, -1.419, -4.013], [-6.02, -8.514, -4.013], [-6.02, -2.838, -4.013], [-10.033, -2.838, -4.013], [-2.007, -2.838, -4.013], [-6.02, 2.838, -4.013], [-2.007, 1.419, -2.007], [-6.02, -4.257, -2.007], [-10.033, -4.257, -2.007], [-2.007, -4.257, -2.007], [-6.02, 1.419, -2.007], [-4.013, -5.676, -2.007], [-4.013, 0.0, -2.007], [-8.027, 0.0, -2.007], [0.0, 0.0, -2.007], [-8.027, -5.676, -2.007], [-4.013, -7.095, 0.0], [-4.013, -1.419, 0.0], [-8.027, -1.419, 0.0], [-8.027, 4.257, 0.0], [-8.027, -7.095, 0.0], [-2.007, -2.838, 0.0], [-6.02, -8.514, 0.0], [-6.02, 2.838, 0.0], [-10.033, -2.838, 0.0], [-6.02, -2.838, 0.0], [-2.007, -4.257, 2.007], [-2.007, 1.419, 2.007], [-6.02, 1.419, 2.007], [-10.033, -4.257, 2.007], [-6.02, -4.257, 2.007], [0.0, 0.0, 2.007], [-4.013, -5.676, 2.007], [-8.027, -5.676, 2.007], [-8.027, 0.0, 2.007], [-4.013, 0.0, 2.007], [-8.027, 4.257, 4.013], [-4.013, -7.095, 4.013], [-8.027, -7.095, 4.013], [-8.027, -1.419, 4.013], [-4.013, -1.419, 4.013], [-10.033, -2.838, 4.013], [-2.007, -2.838, 4.013], [-6.02, -2.838, 4.013], [-6.02, 2.838, 4.013], [-6.02, -8.514, 4.013], [-10.033, -4.257, 6.02], [-2.007, -4.257, 6.02], [-6.02, -4.257, 6.02], [-6.02, 1.419, 6.02], [-2.007, 1.419, 6.02], [-8.027, 0.0, 6.02], [0.0, 0.0, 6.02], [-4.013, 0.0, 6.02], [-8.027, -5.676, 6.02], [-4.013, -5.676, 6.02], [-3.984, -1.486, 7.988], [-7.844, 4.464, 8.138], [-4.028, -7.206, 8.011], [-9.773, 3.001, 8.031], [-6.085, -8.512, 7.95], [-8.059, -7.02, 8.07], [-8.819, -4.993, 9.442], [-5.977, 2.808, 8.12], [-9.836, -2.844, 8.12], [-6.16, -2.749, 7.984], [-8.023, -1.078, 8.31], [-3.942, -0.247, 10.05], [-3.734, -4.501, 9.314], [-2.247, 1.542, 10.015], [-5.67, 1.625, 10.349], [-6.614, -4.159, 10.052], [-0.057, 0.105, 10.332], [-10.861, -3.072, 10.524], [-5.715, -6.711, 10.158], [-9.316, 2.379, 10.585], [-7.752, 0.624, 11.529], [-9.789, -5.054, 11.763], [-1.947, -1.175, 11.745], [-3.818, 2.945, 11.616], [-5.457, -2.863, 11.768], [-3.632, -6.637, 11.736], [-6.864, 3.576, 12.781], [-8.685, -2.112, 12.69], [-4.807, -0.19, 12.979], [-0.858, 1.736, 12.877], [-6.775, -5.824, 12.917], [-2.782, -4.017, 13.125], [-7.878, 0.73, 14.106], [-9.969, -4.994, 14.244], [-1.874, -1.18, 14.242], [-5.966, -3.121, 14.21], [-3.927, 2.587, 14.135], [-3.999, -6.902, 14.197], [-8.618, 2.718, 15.4], [-6.714, -1.068, 15.387], [-10.635, -2.907, 15.356], [-4.655, 4.595, 15.392], [-2.662, 0.845, 15.407], [-4.705, -4.872, 15.464], [-3.808, -2.064, 16.654], [-5.808, -7.75, 16.648], [-9.802, -0.176, 16.636], [-5.794, 1.718, 16.63], [-7.811, 5.51, 16.636], [-7.821, -3.961, 16.64], [-6.964, -1.171, 17.874], [-4.948, 4.5, 17.889], [-4.95, -4.986, 17.926], [-8.945, 2.614, 17.877], [-2.944, 0.722, 17.895], [-10.949, -3.065, 17.872], [-5.697, -2.933, 19.083], [-3.679, 2.754, 19.137], [-3.678, -6.743, 19.157], [-7.693, 0.855, 19.104], [-1.655, -1.031, 19.106], [-9.702, -4.828, 19.15], [-2.801, -3.94, 20.352], [-0.775, 1.75, 20.389], [-8.842, -2.047, 20.375], [-4.807, -0.135, 20.36], [-6.804, 3.641, 20.385], [-6.815, -5.838, 20.395]]}, "structure_relaxed_in_r2scan": {"lattice_angstrom": [[-8.027, 5.676, 0.0], [-4.013, -11.351, 0.0], [3.16, 1.738, 37.022]], "species": ["Ga", "Ga", "Ga", "Ga", "Ga", "Ga", "Ga", "Ga", "Ga", "Ga", "Ga", "Ga", "La", "La", "La", "La", "La", "La", "Ge", "Ge", "Ge", "Ge", "Ge", "Ge", "Ge", "Ge", "Ge", "Ge", "Ge", "Ge", "Ge", "Ge", "Ge", "La", "Ge", "Ge", "Ge", "Ge", "Ge", "Ge", "Ge", "Ge", "Ge", "Ge", "Ge", "Ge", "Ge", "Ge", "Ge", "Ge", "Ge", "Ge", "Ge", "Ge", "Ge", "Ge", "Ge", "Ge", "Ge", "Ge", "Ge", "Ge", "Ge", "Ge", "Ge", "Ge", "Ge", "Ge", "Ge", "Ge", "Ge", "Ge", "Ge", "Ge", "Ge", "Ge", "Ge", "Ge", "Ge", "Ge", "Ge", "Ge", "Ge", "Ge", "Ge", "Ge", "Ge", "Ge", "Ge", "Ge", "Ge", "Ge", "Ge", "Ge", "Ge", "Ge", "Ge", "Ge", "Ge", "Ge", "Ge", "Ge", "Ge", "Ge", "Ge", "Ge", "Ge", "Ge", "Ge", "Ge", "Ge", "Ge", "Ge", "Ge", "Ge", "Ge", "Ge", "Ge", "Ge", "Ge", "Ge", "Ge", "Ge", "Ge", "Ge", "Ge", "La", "Ge", "Ge", "Ge", "Ge", "Ge", "Ge", "Ge", "Ge", "Ge", "Ge", "Ge", "Ge", "Ge", "La", "La", "La", "La", "La", "La", "Ga", "Ga", "Ga", "Ga", "Ga", "Ga", "Ga", "Ga", "Ga", "Ga", "Ga", "Ga", "La", "La", "La", "La", "La", "La", "Ga", "Ga", "Ga", "Ga", "Ga", "Ga", "Ga", "Ga", "Ga", "Ga", "Ga", "Ga", "La", "La", "La", "La", "La", "La"], "cartesian_positions_angstrom": [[-2.749, -6.766, -15.504], [-8.74, -4.854, -15.549], [-4.755, -2.989, -15.498], [-6.836, 0.797, -15.458], [-0.821, -1.104, -15.417], [-6.832, -8.704, -15.426], [-9.856, -3.02, -14.325], [-5.725, -1.064, -14.289], [-3.775, -4.892, -14.276], [-7.794, -6.759, -14.298], [-7.737, 2.744, -14.18], [-1.711, 0.815, -14.118], [-8.874, -0.103, -13.04], [-10.684, -5.763, -12.988], [-4.774, -7.743, -12.944], [-6.77, -3.973, -13.079], [-2.782, -2.112, -12.945], [-4.844, 1.73, -12.897], [-9.531, -2.808, -11.89], [-6.156, -1.134, -11.845], [-3.814, -5.087, -11.803], [-7.852, -6.873, -11.84], [-7.732, 2.865, -11.643], [-2.048, 0.568, -11.511], [-4.879, -2.931, -10.68], [-5.372, -8.805, -10.186], [-1.746, -4.065, -10.404], [-8.14, 5.092, -10.356], [-4.282, -0.174, -10.335], [-8.534, -4.769, -10.63], [-10.943, -3.942, -10.11], [-7.932, -0.136, -10.032], [-6.191, 1.61, -9.975], [-5.923, -5.667, -9.527], [-2.046, -2.908, -8.118], [-8.12, -6.983, -8.105], [-5.986, -8.371, -7.866], [-5.96, -2.805, -8.118], [-3.996, -1.35, -8.073], [-10.064, -2.878, -8.006], [-8.114, 4.217, -8.025], [-6.035, 2.926, -7.95], [-8.03, -1.509, -8.027], [-3.832, -6.972, -8.028], [-6.02, -4.257, -6.02], [-6.02, 1.419, -6.02], [-2.007, -4.257, -6.02], [-2.007, 1.419, -6.02], [-10.033, -4.257, -6.02], [-4.013, 0.0, -6.02], [-8.027, -5.676, -6.02], [0.0, 0.0, -6.02], [-4.013, -5.676, -6.02], [-8.027, 0.0, -6.02], [-4.013, -1.419, -4.013], [-8.027, -7.095, -4.013], [-8.027, 4.257, -4.013], [-4.013, -7.095, -4.013], [-8.027, -1.419, -4.013], [-6.02, -8.514, -4.013], [-6.02, -2.838, -4.013], [-10.033, -2.838, -4.013], [-2.007, -2.838, -4.013], [-6.02, 2.838, -4.013], [-2.007, 1.419, -2.007], [-6.02, -4.257, -2.007], [-10.033, -4.257, -2.007], [-2.007, -4.257, -2.007], [-6.02, 1.419, -2.007], [-4.013, -5.676, -2.007], [-4.013, 0.0, -2.007], [-8.027, 0.0, -2.007], [0.0, 0.0, -2.007], [-8.027, -5.676, -2.007], [-4.013, -7.095, 0.0], [-4.013, -1.419, 0.0], [-8.027, -1.419, 0.0], [-8.027, 4.257, 0.0], [-8.027, -7.095, 0.0], [-2.007, -2.838, 0.0], [-6.02, -8.514, 0.0], [-6.02, 2.838, 0.0], [-10.033, -2.838, 0.0], [-6.02, -2.838, 0.0], [-2.007, -4.257, 2.007], [-2.007, 1.419, 2.007], [-6.02, 1.419, 2.007], [-10.033, -4.257, 2.007], [-6.02, -4.257, 2.007], [0.0, 0.0, 2.007], [-4.013, -5.676, 2.007], [-8.027, -5.676, 2.007], [-8.027, 0.0, 2.007], [-4.013, 0.0, 2.007], [-8.027, 4.257, 4.013], [-4.013, -7.095, 4.013], [-8.027, -7.095, 4.013], [-8.027, -1.419, 4.013], [-4.013, -1.419, 4.013], [-10.033, -2.838, 4.013], [-2.007, -2.838, 4.013], [-6.02, -2.838, 4.013], [-6.02, 2.838, 4.013], [-6.02, -8.514, 4.013], [-10.033, -4.257, 6.02], [-2.007, -4.257, 6.02], [-6.02, -4.257, 6.02], [-6.02, 1.419, 6.02], [-2.007, 1.419, 6.02], [-8.027, 0.0, 6.02], [0.0, 0.0, 6.02], [-4.013, 0.0, 6.02], [-8.027, -5.676, 6.02], [-4.013, -5.676, 6.02], [-3.976, -1.52, 7.951], [-7.82, 4.449, 8.112], [-4.016, -7.226, 7.972], [-9.74, 2.994, 8.025], [-6.076, -8.528, 7.976], [-8.053, -7.072, 8.03], [-8.709, -5.075, 9.387], [-5.965, 2.785, 8.122], [-9.821, -2.85, 8.131], [-6.134, -2.766, 7.961], [-8.002, -1.087, 8.316], [-4.016, -0.372, 10.041], [-3.654, -4.501, 9.327], [-2.316, 1.39, 9.944], [-5.639, 1.543, 10.306], [-6.539, -4.183, 10.035], [-0.093, 0.092, 10.265], [-10.74, -3.12, 10.502], [-5.54, -6.764, 10.109], [-9.246, 2.32, 10.581], [-7.696, 0.51, 11.483], [-9.715, -5.147, 11.676], [-1.795, -1.263, 11.766], [-3.677, 2.83, 11.566], [-5.326, -2.925, 11.734], [-3.46, -6.686, 11.686], [-6.693, 3.472, 12.738], [-8.543, -2.202, 12.672], [-4.63, -0.238, 12.952], [-0.679, 1.63, 12.828], [-6.609, -5.892, 12.841], [-2.616, -4.093, 13.093], [-7.622, 0.687, 14.069], [-9.599, -4.982, 14.144], [-1.545, -1.232, 14.204], [-5.71, -3.163, 14.172], [-3.601, 2.563, 14.081], [-3.763, -6.965, 14.142], [-8.582, 2.538, 15.395], [-6.674, -1.227, 15.326], [-10.626, -3.088, 15.337], [-4.663, 4.413, 15.319], [-2.597, 0.678, 15.374], [-4.638, -5.02, 15.399], [-3.617, -2.186, 16.588], [-5.648, -7.856, 16.581], [-9.646, -0.281, 16.592], [-5.626, 1.6, 16.592], [-7.613, 5.389, 16.601], [-7.643, -4.078, 16.605], [-6.627, -1.223, 17.802], [-4.628, 4.435, 17.824], [-4.626, -5.045, 17.858], [-8.61, 2.552, 17.847], [-2.598, 0.66, 17.844], [-10.642, -3.128, 17.83], [-5.666, -3.139, 19.028], [-3.612, 2.554, 19.074], [-3.632, -6.94, 19.101], [-7.665, 0.631, 19.058], [-1.62, -1.248, 19.057], [-9.652, -5.028, 19.092], [-2.617, -4.097, 20.303], [-0.603, 1.593, 20.354], [-8.657, -2.189, 20.313], [-4.635, -0.291, 20.301], [-6.634, 3.487, 20.32], [-6.653, -5.971, 20.314]]}}], "notes_on_the_results": {"notes": ["in all of its cells the two crystals have mixed, so the interface isn't abrupt: the barrier there is that of the mixed layer found, and not of the contact's own crystal and face, and the interface energy includes the heat of that reaction, as far as this thin cell and short search let it go", "the search could add or remove atoms at the chemical potentials given, as if from a reservoir, and the interface energy includes what that gained; had the two crystals been their only source, with pure elements left over, the same cells would give 1.05 J/m², or less if those elements reacted in turn"]}, "run_times": ["structure search with the learned potential PET-MAD, 4 runs (153 to 192 atoms): 461 to 913 s each on 16 vCPUs (AMD EPYC, Intel Xeon).", "r²SCAN relaxation in our DFT code (153 atoms): 484 s on 16 vCPUs (Intel Xeon).", "r²SCAN single point in our DFT code (153 atoms): 184 s on 60 vCPUs (AMD EPYC).", "r²SCAN relaxation in our DFT code, 2 runs (182 to 192 atoms): 538 to 578 s each on 60 vCPUs (AMD EPYC, Intel Xeon).", "r²SCAN single point in our DFT code, 2 runs (182 to 192 atoms): 129 to 360 s each on 60 vCPUs (AMD EPYC, Intel Xeon)."]}